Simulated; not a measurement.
{"formula": "NiCuAu2", "space_group": "Cmmm", "property": "magnetic moments under pressure", "method": {"name": "r²SCAN, from cells of slightly less and more volume with the shape and atoms relaxed, at 0 K", "program": "dft", "known_error": "In our tests of r²SCAN on three strongly magnetic metals, the net moment's fall with pressure was within 12% of the measured one in two of them, but three times too small in YFe₂, and in 29 crystals whose d ln m/d ln V was 1 or more, another meta-GGA found no magnetic order in half, and typically differed by a factor of two in the rest."}, "notes": ["The values leave out spin–orbit coupling."], "caution": "The crystal's structure or ground state is in some doubt; see the notes after the results.", "values": {"log_moment_slope_with_log_volume": 7.6, "hydrostatic_bulk_modulus_GPa": 167}, "structure": {"cell": {"a": 5.755, "b": 6.94, "c": 2.847}, "sites": [["Ni", "2a", 0, 0, 0], ["Cu", "2b", 0.5, 0, 0], ["Au", "4f", 0.25, 0.25, 0.5]], "relaxed_in": "r²SCAN", "starting_structure": "a calculated one from the Alexandria database"}, "ground_state": {"method": "r²SCAN", "program": "dft", "energy_above_hull_meV_per_atom": 62, "magnetic_order": "antiferromagnetic", "kind_of_order_is_decided_in_this_method": false}, "notes_on_the_results": {"notes": ["With 2% less and more volume (steps of 0.02 in ln V), and the shape and atoms relaxed, in the same magnetic order, the pressure changes by +3.51 and −3.15 GPa, which is a bulk modulus of 167 GPa. Each 1% of volume changes a by 0.27%, b by 0.49% and c by 0.25%.", "The integral of the spin density's size, which is 0.11 μB per atom, changes by −16.31% when squeezed and by +14.07% when stretched, so d ln m/d ln V is 7.60.", "The remaining notes are on the crystal's structure and ground state.", "The magnetic order is undecided, since the lowest states are too close to rank with confidence. DFT often gives a metal weak moments that the real one lacks, so this one's may not be real."]}, "run_times": {"this_property": ["r²SCAN relaxation in a fixed cell, 8 runs (16 atoms, 420 k-points, spin-polarised): from 31 s (1 step) to 2.8 min (3 steps) on 16 vCPUs, summing to 10 min."]}}